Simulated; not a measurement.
{"formula": "KV2(PO4)3", "space_group": "Cc", "property": "relaxed structure and formation energy", "method": {"name": "r²SCAN+U (U = 1 eV on V)", "program": "dft", "known_error": "On oxides and halides with a U in our tests, it missed measured formation enthalpies by 0.03 eV per atom and volumes by 1% on average. Its competing phases and elements may have used any of our builds. Put on one zero, their energies agreed within 0.13 meV per atom in nine of ten, but about one magnetic run in fifty ended in another state."}, "notes": ["A learned potential took the relaxation's first steps, and DFT finished it. No distortion of lower symmetry was looked for, except any that an order of spins or orbitals brings, so the crystal may be unstable against one.", "The hull is built from a list of measured and predicted phases of these elements, in the same method. Most of those were relaxed by a learned potential and then loosely by DFT, which in a few left the potential's cell as it was.", "The energies of the metals with a U, and of O₂, F₂ and Cl₂, each have a shift that is fitted to measured formation enthalpies.", "A label such as V1 counts that element's sites, in the structure's order.", "The formation energy is relative to bcc K, V's fitted energy, black P (measured enthalpies usually start from red P or else from white P, which lies higher) and O₂'s fitted energy.", "In our tests on six oxides and oxyhalides of Ti or V with one d electron, the gap in r²SCAN with a U was 0.1 to 0.7 eV too narrow in three, but about 0.8 too wide in the three whose measured gaps are only 0.1 to 0.2 eV.", "r²SCAN+U can choose the wrong magnetic order, or give one to a crystal that really has none.", "A U can give moments to a compound with one d electron that really has none, as it does the metal SrVO₃, and VO₂, whose ions really pair.", "With a U, an order of the d orbitals can distort a crystal far more than it really does."], "caution": "Some of these results are doubtful; see the notes after them.", "values": {"formation_energy_eV_per_atom": -2.525, "energy_above_hull_meV_per_atom": 0, "band_gap_eV": 1.07, "gap_is_direct": false, "least_direct_gap_eV": 1.13, "density_g_per_cm3": 3.08, "volume_Å3_per_atom": 12.77, "magnetic_order": "ferromagnetic", "kind_of_order_is_decided_in_this_method": true, "net_moment_μB_per_formula_unit": 2.0, "dimensions_of_bonding": 3, "is_polar": true, "nearest_neighbours_Å": {"P–O": 1.52, "V–O": 1.84, "K–O": 2.71}, "neighbours": {"K": "12 O (6 at 2.71 to 2.74 and 6 at 3.22 to 3.63 Å) and 2 V at 3.42 and 3.43 Å [2 more O at 3.91 to 3.97 Å]", "V1 and V2": "6 O at 1.84 to 1.97 Å [VO₆ octahedron, angles 85 to 96°]", "P1, P2 and P3": "4 O at 1.52 to 1.56 Å", "O1, O4, O7, O10, O11 and O12": "1 P at 1.52 to 1.55 Å, 1 V at 1.85 to 1.97 Å (P–O–V 150 to 159°) and 1 K at 2.71 to 2.74 Å", "O2, O3, O5, O6 and O9": "1 P at 1.52 to 1.56 Å, 1 V at 1.84 to 1.94 Å (P–O–V 143 to 150°) and 1 K at 3.22 to 3.57 Å", "O8": "1 P at 1.54 Å and 1 V at 1.86 Å (P–O–V 151°)"}, "shortest_distances_of_other_pairs_Å": {"K–P": 3.5}, "lowest_mixture_of_other_formulas": [{"formula": "KVP2O7", "space_group": "P2_1/c", "share_of_atoms": 0.611, "formation_energy_eV_per_atom": -2.606, "structure_is_from": "the Materials Project"}, {"formula": "VO(PO4)", "space_group": "P4/n", "share_of_atoms": 0.389, "formation_energy_eV_per_atom": -2.397, "structure_is_from": "the Materials Project"}], "energy_above_that_mixture_meV_per_atom": 0}, "structure": {"cell": {"a": 14.48, "b": 8.319, "c": 8.978, "beta": 121.75}, "sites": [["K", "4a", 0, 0.2352, 0], ["V", "4a", 0.1452, 0.2483, 0.4491], ["V", "4a", 0.3446, 0.2538, 0.0522], ["P", "4a", 0.1045, 0.39, 0.7515], ["P", "4a", 0.2469, 0.0307, 0.2523], ["P", "4a", 0.3853, 0.3879, 0.7468], ["O", "4a", 0.108, 0.4305, 0.287], ["O", "4a", 0.1192, 0.3732, 0.5923], ["O", "4a", 0.1637, 0.0617, 0.5891], ["O", "4a", 0.1796, 0.1339, 0.3033], ["O", "4a", 0.192, 0.3002, 0.9145], ["O", "4a", 0.2986, 0.2944, 0.5892], ["O", "4a", 0.3198, 0.1337, 0.2167], ["O", "4a", 0.3225, 0.0775, 0.9098], ["O", "4a", 0.3718, 0.3892, 0.9038], ["O", "4a", 0.3784, 0.4323, 0.1949], ["O", "4a", 0.4948, 0.3192, 0.7934], ["O", "4a", 0.4961, 0.1836, 0.2028]], "relaxed_in": "r²SCAN+U (U = 1 eV on V)", "before_relaxation": {"source": "a guess, made by putting other elements into another crystal's structure, and relaxing or resizing it with learned potentials", "space_group": "R-3c", "cell": {"a": 8.326, "c": 22.857}, "sites": [["K", "6b", 0, 0, 0], ["V", "12c", 0, 0, 0.1499], ["P", "18e", 0.2821, 0, 0.25], ["O", "36f", 0.0313, 0.1973, 0.9016], ["O", "36f", 0.0556, 0.2097, 0.1967]]}}, "notes_on_the_results": {"notes": ["The crystal's relaxation began in space group R-3c with 36 atoms in the primitive cell, and didn't keep that symmetry.", "Through its 6 O, each V shares corners with 6 P. Through its 4 O, each P shares corners with 4 V. That count leaves out K.", "No other structure of this formula was found to lie lower.", "Occupations of the d shells' natural orbitals, out of 1 for each spin, with U = 1 eV on V: V2, majority 0.98, 0.32, 0.27, 0.24, 0.23 and minority 0.28, 0.26, 0.18, 0.17, 0.11; V1, majority 0.98, 0.32, 0.27, 0.24, 0.23 and minority 0.28, 0.26, 0.17 × 2, 0.11.", "The electrons with a U may settle in several states, and this is the lowest that a search found in this cell. The orbitals with a U have less symmetry than the starting structure, and the atoms were free to follow.", "The band gap is indirect, from a point near k = (0.77, 0, −0.47) to the zone-boundary point k = (1, 0, 0). Both edges of the gap belong to the majority spin. The least direct gap within one spin lies at a point near k = (0.66, 0.05, −0.13). Here k is in the reciprocal axes of the conventional cell."]}, "run_times": {"relaxation_and_ground_state": ["The learned potential PET-OMat, first guess at the structure, which DFT may not use (36 atoms): 11 s on 4 vCPUs (AMD EPYC).", "r²SCAN+U single point, 3 runs (36 atoms): from 28 s to 1.8 min (both of those: 25 k-points, spin-polarised) on 4 vCPUs (Intel Xeon), summing to 3.0 min.", "r²SCAN+U single point, 24 runs (spin-polarised): from 14 s (36 atoms, 3×3×3 k-mesh, light settings) to 14 min (72 atoms, 64 k-points) on 16 vCPUs, summing to 37 min.", "r²SCAN+U search for the lowest filling of the orbitals, 3 runs (36 atoms, spin-polarised, light settings): from 65 s (6 k-points) to 23 min (9 k-points) on 4 vCPUs (Intel Xeon), summing to 31 min.", "r²SCAN+U relaxation, 3 runs (spin-polarised): from 2.6 min (36 atoms, 50 k-points, 12 steps) to 4.7 min (72 atoms, 64 k-points, 5 steps) on 16 vCPUs, summing to 10 min.", "r²SCAN+U single point with band energies, 2 runs (36 atoms, 128 k-points, spin-polarised): 2.4 min (bands at 48 k-points) and 7.5 min (bands at 66 k-points) on 16 vCPUs (Intel Xeon).", "Together these used 17 vCPU-hours."]}}